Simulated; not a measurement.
{"formula": "Sc4C", "space_group": "P-3m1", "property": "surface energy and work function", "of": {"face": "(1 0 -1 0)", "termination": "2 Sc, with C at 0.95 Å beneath it as cut"}, "method": {"name": "r²SCAN on a slab", "program": "dft", "known_error": "In our r²SCAN tests on four faces of Fe and Ni, work functions were 0.25 to 1.0 eV too low, and Fe's mean surface energy matched measurement; other magnets' are untested."}, "notes": ["The slab was started in the crystal's magnetic order, and no other was tried at the face.", "The surface stress is rough: in our test on one face of a metal, it went from 0.8 to 1.9 N/m with the mesh and the thickness.", "The moments are sizes, for each element's outermost atoms, however deep those lie. Each is within a sphere whose radius is about 0.4 of its atom's shortest bond, so a change in that bond at the face changes the value by that alone.", "The cut breaks 32.5 Sc–Sc (3.11 to 3.28 Å) and 5.4 Sc–C (2.26 Å) bonds per nm², for the two new faces together.", "The slab is bare and stoichiometric. A learned potential (PET-OMat) chose its cut and starting positions, from which r²SCAN relaxed it, with its middle held. A reconstruction may have been missed, and no other thickness was tried.", "The remaining notes are on the crystal's structure and ground state.", "r²SCAN can give a metal moments that are too large, or that the real one lacks, and can choose the wrong order."], "caution": "Some of these results are doubtful; see the notes after them.", "structure": {"cell": {"a": 3.283, "c": 11.263}, "sites": [["Sc", "2d", "1/3", "2/3", 0.1095], ["Sc", "2d", "1/3", "2/3", 0.3867], ["C", "1a", 0, 0, 0]], "relaxed_in": "r²SCAN", "starting_structure": "a calculated one from the Alexandria database", "slab": {"atoms": 20, "thickness_A": 11.4, "surface_cell": {"a": 3.28, "b": 11.26, "gamma": 90.0}}}, "values": {"surface_energy_J_per_m2": 1.49, "work_function_eV": 3.19, "tensile_surface_stress_averaged_over_directions_N_per_m": 0.6, "outer_atoms_move_out_from_slab_middle_A": {"Sc": -0.15}, "moment_within_spheres_of_topmost_atoms_μB": {"Sc": {"least": 0.04, "greatest": 0.62}}, "their_moment_within_spheres_in_the_crystal_μB": {"Sc": {"least": 0.01, "greatest": 0.46}}}, "ground_state": {"method": "r²SCAN", "program": "dft", "energy_above_hull_meV_per_atom": 86, "magnetic_order": "ferromagnetic", "kind_of_order_is_decided_in_this_method": false}, "notes_on_the_results": {"notes": ["Relaxed in a learned potential, the crystal itself gains a little by distorting, which may have lowered this surface energy by up to 0.13 J/m².", "The remaining notes are on the crystal's structure and ground state.", "The magnetic order is undecided, since the lowest states are too close to rank with confidence."]}, "run_times": {"this_property": ["The learned potential PET-OMat, first guess at the structure, which DFT may not use (5 atoms): 10 s on 4 vCPUs (AMD EPYC).", "The learned potential PET-OMat, screening and relaxations of candidate slabs, 4 runs (at most 96 atoms): from 46 s (1 face) to 3.1 min (14 faces) on 16 vCPUs (AMD EPYC), summing to 5.9 min.", "r²SCAN relaxation in a fixed cell, 4 runs (spin-polarised, cell with vacuum): from 2.1 min (25 atoms, 33 k-points, 5 steps) to 6.4 min (50 atoms, 18 k-points, 6 steps) on 16 vCPUs, summing to 14 min.", "r²SCAN single point, 8 runs (spin-polarised): from 52 s (5 atoms, 1,955 k-points) to 6.7 min (50 atoms, 45 k-points, cell with vacuum) on 16 vCPUs, summing to 20 min.", "Together these used 11 vCPU-hours.", "These runs were for 4 cuts of its faces together."]}}